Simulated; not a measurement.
{"formula": "BaSrO2", "space_group": "R-3m", "property": "point defect", "of": {"defect": "Ba vacancy"}, "method": {"name": "r²SCAN supercell at one k-point, searched from several starting structures in PBEsol, corrected for its size, and set against HSE06's band edges", "program": "VASP 6.6.1, with our DFT code for the band edges and the permittivity, and pydefect 0.10.1 for the correction", "known_error": "This sort of defect wasn't checked systematically, but donors' levels deeper than 0.1 eV were 0.4 eV from measured ones on average, and anion vacancies' 0.6 eV, and localised holes were up to 0.8 eV too deep; formation energies were 0.5 eV off for Schottky and Frenkel pairs, nearly all in halides, and a like calculation of neutral oxygen vacancies was 0.8 eV off."}, "notes": ["Charges from +2 to −2 were calculated, in a supercell of 48 atoms whose images lie 10.0 Å apart. There, at one mean-value k-point, away from Γ, VASP relaxed 15 defect structures with PBEsol, and then, with r²SCAN, the best at each charge that the defect held. A relaxation stops, often at its first step in the second functional, once it is predicted to gain under 4 meV more in the first or 8 meV in the second, and that gain is counted. One that runs out of steps may have up to 50 meV left. The size correction (after Kumagai and Oba) uses a static permittivity of 28 to 29 by axis.", "At a charge of 0 or above, the vacancy's holes can bond the anions around it in many ways. So further starting structures brought those anions together, or moved one towards the empty site. The most promising new structures, if any, were also relaxed in r²SCAN, and count where it finds them clearly lower. A still lower one isn't ruled out.", "The remaining notes are on the crystal's structure and ground state.", "The gap in r²SCAN is typically 20 to 30% too narrow, by our tests."], "caution": "Some of these results are doubtful; see the notes after them.", "values": {"host_band_gap_eV": 4.0, "stable_charges": [0, -1, -2], "transition_levels": [{"charges": "0/-1", "above_valence_band_eV": null, "below_conduction_band_eV": null}, {"charges": "-1/-2", "above_valence_band_eV": 0.97, "below_conduction_band_eV": 3.03, "kind": "hole localised at the defect"}], "formation_energy_with_fermi_level_at_valence_band_top_eV": {"0": 2.81, "-1": 3.21, "-2": 4.19}, "formation_energy_with_fermi_level_in_mid_gap_eV": 0.19, "growth_for_these_energies": {"favours_the_defect": "most", "chemical_potentials_from_elements_at_0_K_eV": {"Ba": -4.42}, "in_equilibrium_with": ["the phases into which the crystal would decompose, in its place", "O₂ gas at 1000 K and 1 bar", "solid BaO from the Materials Project"]}, "opposite_growth": {"chemical_potentials_from_elements_at_0_K_eV": {"Ba": -0.06}, "in_equilibrium_with": ["the phases into which the crystal would decompose, in its place", "solid BaO from the Materials Project", "solid Ba₂O from our own calculations"], "adds_to_formation_energy_eV": 4.36}, "unpaired_electrons": {"0": 0, "-1": 1, "-2": 0}, "capture_of_a_carrier": {"charge_before": -1, "captures": "electron", "zero_phonon_line_eV": 3.03, "relaxation_energy_eV": 0.82, "mean_phonon_energy_meV": 35, "huang_rhys_factor": 23.4, "classical_barrier_to_nonradiative_capture_eV": 1.5, "emission_peak_if_radiative_eV": 2.21, "emission_width_at_300_K_eV": 0.52}}, "structure": {"cell": {"a": 3.775, "c": 18.621}, "sites": [["Ba", "3a", 0, 0, 0], ["Sr", "3b", 0, 0, 0.5], ["O", "6c", 0, 0, 0.2448]], "relaxed_in": "r²SCAN", "starting_structure": "a calculated one from the Materials Project"}, "ground_state": {"method": "r²SCAN", "program": "our DFT code", "energy_above_hull_meV_per_atom": 23, "magnetic_order": "none"}, "notes_on_the_results": {"notes": ["Aligned by the mean electrostatic potential, HSE06's valence-band top lies 0.74 eV below r²SCAN's, and its conduction-band bottom 0.32 eV above r²SCAN's, whose gap is 2.94 eV with the supercell's settings. Unless it is said below, a deep level stays put while those edges move, so its depth changes by that edge's shift.", "The level (0/−1) isn't settled, since if the localised hole comes out too deep, it comes out too near the valence band. The crossing (0/−2) doesn't depend on that, and lies 0.69 eV above the valence-band top. At the level (−1/−2) the hole is localised on a single O (one with 2 Ba and 3 Sr neighbours). Its energy is taken from the orbital that it empties, in the distorted cell with that orbital filled, since r²SCAN would spread it out, and moves with the valence-band top from r²SCAN to HSE06.", "At a charge of −2, its 6 nearest O (at first 2.73 Å away) move about 0.2 Å outwards. At a charge of 0, one O atom nearby moves 2.9 Å, into the empty site, and then has 1 O at 1.49 Å. At a charge of −1 the defect has the localised hole. 79% of its orbital is on one O. The O's 3 bonds to Sr, of 2.45 to 2.56 Å, lengthen by 0.09 Å, and its 2 bonds to Ba, of 2.70 Å, lengthen by 0.15 Å.", "These energies put the crystal 23 meV per atom above its competing phases of other formulas, which is within the functional's error, so it is taken as level with them, which narrows the chemical potentials' range or fixes them.", "At a charge of −1 the defect can capture an electron from the conduction-band bottom, which frees 3.03 eV. The atoms then move, by 2.8 amu^½ Å in mass-weighted distance, and give 0.82 eV to phonons, so the emission peaks at 2.21 eV. Of that relaxation, 0.37 eV is the correction for the cell's size, mostly for the ions' polarisation beyond it. The motion and its forces are only those within the cell. By the forces that set off that motion, the phonons' mean energy is 35 meV, and so the Huang–Rhys factor is 23. That makes the band 0.40 eV wide at half its height in the cold, and 0.52 eV at 300 K. The two states' parabolas cross 1.5 eV up, which is the classical barrier to capture without light. Any error in HSE06's gap passes into these energies. Stiff modes rule the phonons' mean energy, so the Huang–Rhys factor is a lower bound. In our tests in GaN, this method's emission peaks were 0.15 to 0.9 eV too low.", "These further numbers aren't settled. A state at a charge of +1 isn't counted, since this method can't put a further, loosely held hole on the same footing as the trapped first one. If it is counted, then by r²SCAN's own states, at +1, 0, −1 and −2, without the trapped one, (+1/0) lies 0.02 eV above the valence-band top. A carrier in a wide orbital is counted from its band edge there, and moves with it from r²SCAN to HSE06. The energy of so spread a hole depends on the cell. At its one k-point, the perfect crystal's highest filled level lies 0.11 eV below the valence-band top.", "By this method a hole also traps itself in the perfect crystal, by 0.42 eV, so no more than the rest of its depth binds it to the defect.", "These numbers aren't settled, and are only for information. Counted from the valence-band top, the runs put the level (0/−1) at 0.41 eV.", "O₂ is taken as no richer than at 1000 K and 1 bar, and all else is at 0 K. With the Fermi level less than 1.91 eV below the conduction-band bottom its energy is below zero, so it would form until it had pushed the Fermi level back.", "The charge −1 is stable by only 0.28 eV, which is within this method's error, so it may not be stable at all. Only the nearest neighbours are listed, so longer bonds may be left out. HSE06 often makes so wide a gap too narrow, by a few tenths of an eV or, in the widest, by over 2 eV, so levels may lie further from one edge or both than is given, and one just inside the true gap may be missed. The edges' error also passes into the formation energies of charged states, and of those with a shallow or localised carrier.", "The remaining notes are on the crystal's structure and ground state.", "Learned potentials relaxed some other structures of this formula and put them higher, and DFT didn't calculate them, so one may still be lower."]}, "run_times": {"this_property": ["Our DFT code, r²SCAN single point (4 atoms, 108 k-points): 3 s on 4 vCPUs (Intel Xeon 6975P-C).", "Our DFT code, HSE06 single point (4 atoms, 64 k-points): 4 s on 16 vCPUs (AMD EPYC).", "Our DFT code, r²SCAN single point with band energies (4 atoms, 256 k-points, bands at 4 k-points): 4 s on 4 vCPUs (AMD EPYC 9R45).", "Our DFT code, r²SCAN DFPT Γ-point phonons, permittivity and Born charges with their ground state (4 atoms, 108 k-points, further k-points of its own for the field's response): 30 s on 4 vCPUs (Intel Xeon Platinum 8259CL).", "pydefect, finite-size charge corrections, 17 runs: 2 to 3 s each on 4 vCPUs (AMD EPYC), summing to 44 s.", "Its runs, timed or not, include those on the perfect crystal, and any on an element, but not those behind its hull of competing phases."]}}